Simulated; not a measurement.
{"formula": "Er2Mo2C3", "space_group": "C2/m", "property": "surface energy and work function", "of": {"face": "(3 1 -1)", "termination": "Mo, with Er2C3 at 0.35 Å beneath it as cut"}, "method": {"name": "r²SCAN on a slab", "program": "our DFT code", "known_error": "In our r²SCAN tests, work functions were 0.2 eV too low on average and up to 0.7 (37 faces of 16 crystals), and five elements' mean surface energies within 21% of measurement; compounds' are untested."}, "notes": ["The surface stress is rough: in our test on one face of a metal, it went from 0.8 to 1.9 N/m with the mesh and the thickness.", "The slab is bare and stoichiometric. A learned potential (PET-OMat) chose its cut and starting positions, from which r²SCAN relaxed it. A reconstruction may have been missed, and no other thickness was tried.", "The remaining notes are on the crystal's structure and ground state.", "Er is calculated as trivalent, with its 4f electrons held in the core, so their moment and levels are left out. Its PAW file is pslibrary's, regenerated with an added f projector that was set by agreement with VASP."], "caution": "The crystal's structure or ground state is in some doubt; see the notes after the results.", "structure": {"cell": {"a": 11.602, "b": 3.315, "c": 5.666, "beta": 111.92}, "sites": [["Er", "4i", 0.3894, 0, 0.1738], ["Mo", "4i", 0.1566, 0, 0.3265], ["C", "2a", 0, 0, 0], ["C", "4i", 0.2481, 0, 0.735]], "relaxed_in": "r²SCAN", "starting_structure": "a measured one from the Crystallography Open Database", "slab": {"atoms": 35, "thickness_A": 12.3, "surface_cell": {"a": 6.56, "b": 6.63, "gamma": 70.8}}}, "values": {"surface_energy_J_per_m2": 1.69, "work_function_eV": 3.58, "tensile_surface_stress_averaged_over_directions_N_per_m": 1.3, "outer_atoms_move_out_from_slab_middle_A": {"Mo": -0.27}}, "ground_state": {"method": "r²SCAN", "program": "our DFT code", "energy_above_hull_meV_per_atom": 0, "magnetic_order_without_4f_moments": "none"}, "notes_on_the_results": {"notes": ["The cut breaks 19.5 Er–Mo (3.13 to 3.49 Å), 9.7 Er–C (2.48 to 2.51 Å), 7.3 Er–Er (3.31 to 3.51 Å), 7.3 Mo–Mo (2.85 to 3.31 Å) and 4.9 Mo–C (2.09 Å) bonds per nm², for the two new faces together.", "The remaining notes are on the crystal's structure and ground state.", "Learned potentials relaxed some other structures of this formula and put them higher, and DFT didn't calculate them, so one may still be lower."]}, "run_times": {"this_property": ["The learned potential PET-OMat, first guess at the structure, which DFT may not use (7 atoms): 6 s on 4 vCPUs (Intel Xeon).", "The learned potential PET-OMat, screening and relaxations of candidate slabs, 3 runs (at most 112 atoms): from 31 s (1 face) to 4.5 min (15 faces) on 16 vCPUs (AMD EPYC), summing to 5.9 min.", "Our DFT code, r²SCAN relaxation in a fixed cell, 4 runs (cell with vacuum): from 31 s (21 atoms, 66 k-points, 6 steps) to 67 s (42 atoms, 44 k-points, 8 steps) on 16 vCPUs (AMD EPYC), summing to 3.2 min.", "Our DFT code, r²SCAN single point, 8 runs: from 21 s (7 atoms, 2,210 k-points) to 59 s (35 atoms, 81 k-points, cell with vacuum) on 16 vCPUs (AMD EPYC), summing to 4.6 min.", "Together these used 3.7 vCPU-hours.", "These runs were for 4 cuts of its faces together."]}}